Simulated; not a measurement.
{"formula": "SrIrF6", "space_group": "Fm-3m", "property": "Mössbauer parameters", "of": {"nucleus": "193Ir"}, "method": {"name": "r²SCAN", "program": "dft", "known_error": "These runs use the DFT code's usual PAW data, as the ground state did."}, "notes": ["The hyperfine field rests on the calculated magnetic order, leaves out its orbital and dipolar parts, which can be as large, and isn't given as a value. It has hardly been tested at this nucleus, and may be several times off.", "Spin–orbit coupling is left out, which can move the gradients at and beside Ir. In our tests it moved some heavy elements' by next to nothing, and Bi's in Bi₂Se₃ by over half.", "The gradients are those of the magnetic state, whose order, uneven filling of the orbitals or slight distortion can give a site a gradient or an asymmetry that the structure's symmetry forbids.", "The gradient at Ir depends on how its open d shell is filled, which spin–orbit coupling, left out here, can change. In our tests on four salts of Fe with nearly degenerate d orbitals, the splittings were mostly 1.6 to 3 times too large.", "The remaining notes are on the crystal's structure and ground state.", "The magnetic orders were compared without spin–orbit coupling, which is strong on Ir, and can change which is lowest.", "r²SCAN can choose the wrong magnetic order, or give one to a crystal that really has none."], "caution": "The crystal's structure or ground state is in some doubt; see the notes after the results.", "values": {"sites": {"Ir": {"isomer_shift_mm_per_s": -1.77, "quadrupole_splitting_mm_per_s": -7.3, "Vzz_1e21_V_per_m2": -47.3, "asymmetry": 0, "Vzz_axis": "along ⟨100⟩ (towards a neighbouring F)", "contact_hyperfine_field_T": null}}}, "structure": {"cell": {"a": 8.681}, "sites": [["Sr", "4a", 0, 0, 0], ["Ir", "4b", 0.5, 0.5, 0.5], ["F", "24e", 0.2766, 0, 0]], "relaxed_in": "r²SCAN", "starting_structure": "a calculated one from the Alexandria database"}, "ground_state": {"method": "r²SCAN", "program": "dft", "energy_above_hull_meV_per_atom": 47, "magnetic_order": "ferromagnetic", "kind_of_order_is_decided_in_this_method": false}, "notes_on_the_results": {"notes": ["The parameters are for atoms at rest. Velocities are for the γ ray of 73 keV. The splitting has the sign of eQVzz, for the ground level's tabulated quadrupole moment Q of +751 mb (Stone, IAEA, INDC(NDS)-0833, 2021).", "At Ir the calculation gives a contact hyperfine field of −49.6 T, counted as positive along the crystal's net spin moment.", "By Löwdin's projections in the DFT code, Ir's d orbitals hold 6.67 electrons, and dxy + dx²−y² − (dxz + dyz)/2 − dz² is −0.69, with z along the axis of Vzz. These counts move charge from anions to cations, so they compare only between sites with like neighbours, and to about 0.03 electron. A positive imbalance makes Vzz more positive, but uneven p orbitals, which aren't counted, often outweigh it.", "The isomer shift is against Ir metal, from the density at the nucleus by a straight line that is fitted to the measured shifts of 7 sites. So few sites make the known error itself unsure, and five of them are complex ions, which we calculated in salts of our own choice.", "The structure's symmetry would allow no gradient at Ir, but the calculated crystal lies slightly off that symmetry, by too little to be shown.", "The remaining notes are on the crystal's structure and ground state.", "The crystal lies 47 meV per atom above another structure of this formula, one built by analogy with a form of BaIrF₆, in space group P-1.", "The magnetic order is undecided, since the lowest states are too close to rank with confidence.", "The gap depends on the order: in r²SCAN and on the same k-points, another state, with opposed spins and no net moment, has a gap that is 0.07 eV wider.", "A distortion to a lower symmetry shifts atoms by up to 0.04 Å, which is averaged out in the structure that is given.", "Without a U, the gap in r²SCAN of a compound with moments on an open d shell can be several times too narrow.", "We don't give the band gap with spin–orbit coupling, which is in doubt."]}, "run_times": {"this_property": ["r²SCAN single point with electric field gradients (16 atoms, 108 k-points, spin-polarised): 85 s on 4 vCPUs (Intel Xeon).", "r²SCAN single point (16 atoms, 108 k-points, spin-polarised): 35 s on 4 vCPUs (AMD EPYC).", "Together these used 8.0 vCPU-minutes."]}}